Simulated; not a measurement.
{"formula": "CuGaTe2", "space_group": "I-42d", "property": "the gap's shift by zero-point motion and by warming, and its slope", "method": {"name": "the gap with temperature, starting from the crystal as relaxed in r²SCAN+rVV10", "program": "VASP 6.6.1; our DFT code; the learned potential PET-OMAD; the learned potential PET-MAD", "settings": {"functional": "r2SCAN"}, "run_in": "r²SCAN", "in_general": "Second-order perturbation theory (Allen, Heine and Cardona, non-adiabatic) shifts the ground state's band edges by PBEsol's or r²SCAN's harmonic phonons, corrected for long polar waves. Thermal expansion comes from a learned potential, which relaxes the crystal itself, and its effect from the ground state's method. Anharmonicity, spin–orbit coupling and excitons are omitted. PBE's zero-point shifts mostly lie within 25% of measured ones (Miglio and others, 2020), and slopes are usually too gentle. A run that names no functional takes r²SCAN where the tool allows that for the crystal, and otherwise PBEsol. In our tests on 15 crystals, r²SCAN's zero-point shifts were 40% over measured ones at the median. PBEsol's shifts are ABINIT's or Quantum ESPRESSO 7.5's, with our own pseudopotentials. r²SCAN's are VASP's, from displaced supercells. Our scripts join the sums and work out α, the expansion, supercells' force constants and, outside ABINIT, the longest waves."}, "structure": {"cell": {"a": 6.002, "c": 11.954}, "sites": [["Cu", "4a", 0, 0, 0], ["Ga", "4b", 0, 0, 0.5], ["Te", "8d", 0.2382, 0.25, 0.125]], "relaxed_in": "r²SCAN+rVV10", "starting_structure": "a calculated one from the Materials Project"}, "values": {"zero-point_shift_of_the_gap_with_r²SCAN's_phonons_in_meV": null, "shift_of_the_gap_at_300_K_from_the_static_crystal's_with_r²SCAN's_phonons_in_meV": null, "change_of_the_gap_with_temperature_near_300_K_with_r²SCAN's_phonons_in_meV/K": null, "change_of_the_gap_with_temperature_near_300_K_at_a_fixed_lattice_with_r²SCAN's_phonons_in_meV/K": null, "zero-point_shift_of_the_gap_at_a_fixed_lattice_with_r²SCAN's_phonons_in_meV": null, "shift_of_the_gap_at_300_K_at_a_fixed_lattice_with_r²SCAN's_phonons_in_meV": null, "band_gap_at_300_K_with_r²SCAN's_phonons_in_eV": null, "Fröhlich_coupling_α_of_the_more_strongly_coupled_carrier_with_r²SCAN's_phonons": null}, "notes_on_the_results": {"notes": ["The gap with temperature, by the non-adiabatic theory of Allen, Heine and Cardona in VASP, with r²SCAN's electrons and harmonic phonons in the ground state's own cell: no result. The long polar waves need the crystal's Born charges, which couldn't be had. The response to a field didn't converge with the k-points."]}, "run_times": {"this_calculation": ["Our DFT code, r²SCAN single point (8 atoms, 200 k-points): 24 s on 4 vCPUs (Intel Xeon).", "Our DFT code, r²SCAN DFPT permittivity and Born charges with their ground state (8 atoms, 200 k-points, 800-point k-mesh for the field's response in a reduced basis): 7.7 min on 16 vCPUs (Intel Xeon).", "Our DFT code, r²SCAN DFPT permittivity and Born charges with their ground state (8 atoms, 800 k-points, 1,920-point k-mesh for the field's response in a reduced basis): 20 min on 32 vCPUs (AMD EPYC).", "The learned potential PET-OMAD, relaxation, and quasi-harmonic phonons in supercells (8-atom unit cell): 94 s on 4 vCPUs (AMD EPYC).", "Our DFT code, r²SCAN+rVV10 single point, 7 runs (8 atoms, 200 k-points): 45 to 47 s each on 4 vCPUs (Intel Xeon), summing to 5.3 min.", "Our DFT code, r²SCAN+rVV10 single point with band energies, 7 runs (8 atoms, 5×5×5 k-mesh, bands at 37 k-points): 48 to 80 s each on 4 vCPUs (Intel Xeon), summing to 7.7 min.", "The learned potential PET-MAD, relaxation, and quasi-harmonic phonons in supercells (8-atom unit cell): 1.9 min on 4 vCPUs (Intel Xeon).", "Together these used 14 vCPU-hours."]}}